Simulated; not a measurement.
{"formula": "La3Pd4Cu2", "space_group": "C2/m", "property": "electric field gradients and quadrupole couplings", "method": {"name": "r²SCAN", "program": "our DFT code", "known_error": "In our tests on 74 crystals, 83 quadrupole couplings of various elements lay typically 10% from the measured ones, and within 25% four times in five, though small ones can be far off."}, "notes": ["The gradients are for atoms at rest. Vzz is the tensor's principal value of largest size. A coupling is the size of eQVzz/h, for the isotope's tabulated quadrupole moment Q (Stone, IAEA, INDC(NDS)-0833, 2021). A site's number counts its element's sites in the structure's order."], "caution": "Some of these results are doubtful; see the notes after them.", "structure": {"cell": {"a": 10.965, "b": 4.393, "c": 8.66, "beta": 109.12}, "sites": [["La", "2a", 0, 0, 0], ["La", "4i", 0.3342, 0, 0.3302], ["Pd", "4i", 0.0607, 0, 0.3862], ["Pd", "4i", 0.2854, 0, 0.9337], ["Cu", "4i", 0.3882, 0, 0.7161]], "relaxed_in": "r²SCAN", "starting_structure": "a calculated one from the Alexandria database"}, "values": {"sites": {"La1": {"Vzz_1e21_V_per_m2": 0.71, "asymmetry": 0.06, "isotope": "139La", "quadrupole_coupling_size_MHz": 3.56, "highest_NQR_line_MHz": 0.762}, "La2": {"Vzz_1e21_V_per_m2": -0.68, "asymmetry": 0.75, "isotope": "139La", "quadrupole_coupling_size_MHz": 3.4, "highest_NQR_line_MHz": 0.684}, "Pd1": {"Vzz_1e21_V_per_m2": 8.51, "asymmetry": 0.01, "isotope": "105Pd", "quadrupole_coupling_size_MHz": 136, "highest_NQR_line_MHz": 40.7}, "Pd2": {"Vzz_1e21_V_per_m2": 9.1, "asymmetry": 0.55, "isotope": "105Pd", "quadrupole_coupling_size_MHz": 145, "highest_NQR_line_MHz": 41.4}, "Cu": {"Vzz_1e21_V_per_m2": 6.42, "asymmetry": 0.01, "Vzz_axis": "at 89° to its shortest bond (to Pd)", "isotope": "63Cu", "quadrupole_coupling_size_MHz": 34.2, "highest_NQR_line_MHz": 17.1}}}, "ground_state": {"method": "r²SCAN", "program": "our DFT code", "energy_above_hull_meV_per_atom": 31, "magnetic_order": "none"}, "notes_on_the_results": {"notes": ["By Löwdin's projections, Cu's d orbitals hold 9.75 electrons, and dxy + dx²−y² − (dxz + dyz)/2 − dz² is −0.01, with z along the axis of Vzz. These counts move charge from anions to cations, so they compare only between sites with like neighbours, and to about 0.03 electron. A positive imbalance makes Vzz more positive, but uneven p orbitals, which aren't counted, often outweigh it.", "The gradient at Pd1 and Pd2 is what is left of large parts that cancel. In our repeats of gradients over 0.3 × 10²¹ V/m² that passed our other checks, our DFT code's and VASP's sizes differed by over a quarter at 3 of 36 sites of Pd and 12 of 55 of Pt.", "At La1, La2, Pd1 and Pd2, a coarser mesh of k-points may change the gradient by up to a quarter, or by 0.04 × 10²¹ V/m² where it is small."]}, "run_times": {"this_property": ["Our DFT code, r²SCAN single point with electric field gradients, 2 runs (9 atoms): 23 s (972 k-points) and 67 s (2,304 k-points) on 16 vCPUs (AMD EPYC).", "Our DFT code, r²SCAN single point (9 atoms, 480 k-points): 22 s on 16 vCPUs (AMD EPYC).", "Together these used 30 vCPU-minutes."]}}